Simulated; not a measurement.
{"formula": "SrMg6Si2", "space_group": "P4/mmm", "property": "electric field gradients and quadrupole couplings", "method": {"name": "r²SCAN", "program": "dft", "known_error": "In our tests on 74 crystals, 83 quadrupole couplings of various elements lay typically 10% from the measured ones, and within 25% four times in five, though small ones can be far off."}, "caution": "Some of these results are doubtful; see the notes after them.", "structure": {"cell": {"a": 4.445, "c": 10.299}, "sites": [["Sr", "1a", 0, 0, 0], ["Mg", "1b", 0, 0, 0.5], ["Mg", "1d", 0.5, 0.5, 0.5], ["Mg", "4i", 0, 0.5, 0.2757], ["Si", "2h", 0.5, 0.5, 0.1197]], "relaxed_in": "r²SCAN", "starting_structure": "a calculated one from the Alexandria database"}, "values": {"sites": null}, "ground_state": {"method": "r²SCAN", "program": "dft", "energy_above_hull_meV_per_atom": 35, "magnetic_order": "none"}, "notes_on_the_results": {"notes": ["The gradients are for atoms at rest. Vzz is the tensor's principal value of largest size, in 10²¹ V/m², and η its asymmetry. C_Q is the size of eQVzz/h, for ²⁵Mg, which has spin 5/2 and Q = +199 mb (Stone, IAEA, INDC(NDS)-0833, 2021). A site's number counts its element's sites in the structure's order. None is given as a value, since a gradient at Mg didn't settle.", "At Mg1, Vzz = −0.44 along c and η = 0, so ²⁵Mg has C_Q = 2.11 MHz and its highest NQR line at 0.634 MHz.", "The gradient at Mg2 didn't settle, since its Vzz of about −0.06 changes by 0.06 on a coarser mesh of k-points.", "At Mg3, Vzz = +0.87 at right angles to c and η = 0.89, so ²⁵Mg has C_Q = 4.17 MHz and its highest NQR line at 1.12 MHz.", "Vzz at other sites: Sr +1.51, Si +3.03.", "At another element's site that isn't called unsure, a coarser mesh of k-points may change the gradient by up to a quarter, or by 0.04 × 10²¹ V/m² where it is small."]}, "run_times": {"this_property": ["r²SCAN single point with electric field gradients (9 atoms, 1,960 k-points): 9 s on 16 vCPUs (AMD EPYC).", "r²SCAN single point with electric field gradients (9 atoms, 968 k-points): 14 s on 4 vCPUs (AMD EPYC).", "Together these used 3.3 vCPU-minutes."]}}